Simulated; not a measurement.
{"formula": "Ca3Co2Te2O12", "space_group": "P1", "property": "relaxed structure and formation energy", "method": {"name": "r²SCAN+U (U = 2.3 eV on Co)", "program": "dft", "known_error": "On oxides and halides with a U in our tests, it missed measured formation enthalpies by 0.03 eV per atom and volumes by 1% on average. Its competing phases and elements may have used any of our builds. Put on one zero, their energies agreed within 0.13 meV per atom in nine of ten, but about one magnetic run in fifty ended in another state."}, "notes": ["A learned potential took the relaxation's first steps, and DFT finished it. No distortion of lower symmetry was looked for, except any that an order of spins or orbitals brings, so the crystal may be unstable against one.", "The values with spin–orbit coupling rest on a further run, with no atom moved and the spins started along c. All the others leave it out.", "The hull is built from a list of measured and predicted phases of these elements, in the same method. Most of those were relaxed by a learned potential and then loosely by DFT, which in a few left the potential's cell as it was.", "The energies of the metals with a U, and of O₂, F₂ and Cl₂, each have a shift that is fitted to measured formation enthalpies.", "A label such as Ca1 counts that element's sites, in the structure's order.", "The formation energy is relative to fcc Ca, Co's fitted energy, trigonal Te and O₂'s fitted energy.", "Our list of phases has no other structure of this formula, so none was compared.", "The relaxed crystal is itself among the listed phases, one from the Materials Project.", "Its gap is called direct or indirect in the zone of the magnetic cell, which is twice as large as the crystal's primitive cell and folds its bands.", "In our tests on oxides, the gap in r²SCAN with a U missed measured ones by 0.5 eV on average, and was about as often too wide as too narrow.", "r²SCAN+U can choose the wrong magnetic order, or give one to a crystal that really has none."], "caution": "Some of these results are doubtful; see the notes after them.", "values": {"formation_energy_eV_per_atom": -1.919, "energy_above_hull_meV_per_atom": 97, "band_gap_eV": 1.67, "gap_is_direct": false, "least_direct_gap_eV": 1.76, "density_g_per_cm3": 5.07, "volume_Å3_per_atom": 11.82, "magnetic_order": "antiferromagnetic", "kind_of_order_is_decided_in_this_method": false, "net_moment_μB_per_formula_unit": 0.0, "formation_energy_with_spin_orbit_eV_per_atom": -1.911, "band_gap_with_spin_orbit_eV": 1.66, "dimensions_of_bonding": 3, "is_polar": true, "nearest_neighbours_Å": {"Co–O": 1.85, "Te–O": 1.88, "Ca–O": 2.3}, "neighbours": {"Ca1 and Ca3": "8 O at 2.30 to 2.74 Å [2 more O at 3.07 to 3.14 Å]", "Ca2": "8 O at 2.33 to 2.56 Å [2 more O at 3.06 to 3.09 Å]", "Co1 and Co2": "6 O at 1.85 to 2.17 Å [CoO₆ octahedron, uneven bonds, angles 83 to 96°]", "Te1 and Te2": "6 O at 1.88 to 1.97 Å [TeO₆ octahedron, angles 85 to 97°]", "O1 and O6": "1 Te at 1.88 Å, 1 Co at 1.97 to 1.98 Å (Te–O–Co 151 to 152°) and 1 Ca at 2.30 to 2.38 Å", "O2 and O3": "1 Te at 1.93 Å, 1 Co at 2.11 to 2.12 Å and 3 Ca at 2.35 to 2.74 Å", "O4, O5, O8, O9, O10 and O11": "1 Te at 1.91 to 1.97 Å, 1 Co at 1.85 to 2.05 Å (Te–O–Co 147 to 159°) and 2 Ca at 2.32 to 2.74 Å", "O7 and O12": "1 Te at 1.93 to 1.94 Å, 1 Co at 2.16 to 2.17 Å and 2 Ca at 2.32 to 2.44 Å"}, "shortest_distances_of_other_pairs_Å": {"Ca–Co": 3.04, "Ca–Ca": 3.63}, "lowest_mixture_of_other_formulas": [{"formula": "Ca5Te3O14", "space_group": "Cmce", "share_of_atoms": 0.579, "formation_energy_eV_per_atom": -2.365, "structure_is_from": "the Materials Project"}, {"formula": "Co3O4", "space_group": "Fd-3m", "share_of_atoms": 0.246, "formation_energy_eV_per_atom": -1.309, "structure_is_from": "the Materials Project"}, {"formula": "CaTeO4", "space_group": "Pbcn", "share_of_atoms": 0.158, "formation_energy_eV_per_atom": -2.062, "structure_is_from": "the Materials Project"}, {"formula": "O2", "share_of_atoms": 0.018}], "energy_above_that_mixture_meV_per_atom": 97}, "structure": {"cell": {"a": 5.344, "b": 5.434, "c": 7.742, "alpha": 90.49, "beta": 90.75, "gamma": 92.08}, "sites": [["Ca", "1a", 0, 0, 0], ["Ca", "1a", 0.0143, 0.9097, 0.4969], ["Ca", "1a", 0.4925, 0.4024, 0.4992], ["Co", "1a", 0.511, 0.9481, 0.7592], ["Co", "1a", 1.0006, 0.4518, 0.2353], ["Te", "1a", 0.0101, 0.4568, 0.7534], ["Te", "1a", 0.5072, 0.9412, 0.2426], ["O", "1a", 0.092, 0.432, 0.9894], ["O", "1a", 0.2102, 0.1762, 0.7024], ["O", "1a", 0.2288, 0.1493, 0.2871], ["O", "1a", 0.2912, 0.6621, 0.301], ["O", "1a", 0.2983, 0.6718, 0.6949], ["O", "1a", 0.422, 0.9272, 0.0058], ["O", "1a", 0.5858, 0.9729, 0.4866], ["O", "1a", 0.7213, 0.2338, 0.7829], ["O", "1a", 0.7262, 0.2359, 0.2104], ["O", "1a", 0.8064, 0.7634, 0.2171], ["O", "1a", 0.8291, 0.7509, 0.7801], ["O", "1a", 0.9244, 0.4675, 0.5092]], "relaxed_in": "r²SCAN+U (U = 2.3 eV on Co)", "before_relaxation": {"source": "a calculated one from the Alexandria database", "space_group": "P1", "cell": {"a": 5.403, "b": 5.511, "c": 7.844, "alpha": 90.59, "beta": 90.91, "gamma": 92.29}, "sites": [["Ca", "1a", 0, 0, 0], ["Ca", "1a", 0.0157, 0.905, 0.4956], ["Ca", "1a", 0.4898, 0.397, 0.4985], ["Co", "1a", 0.5121, 0.9448, 0.7611], ["Co", "1a", 0.9988, 0.4506, 0.2308], ["Te", "1a", 0.0101, 0.4553, 0.7523], ["Te", "1a", 0.5074, 0.9366, 0.242], ["O", "1a", 0.0969, 0.4247, 0.9886], ["O", "1a", 0.2098, 0.1758, 0.6979], ["O", "1a", 0.2302, 0.1451, 0.2874], ["O", "1a", 0.291, 0.6567, 0.3011], ["O", "1a", 0.3004, 0.671, 0.6928], ["O", "1a", 0.4178, 0.9248, 0.0044], ["O", "1a", 0.5909, 0.972, 0.4846], ["O", "1a", 0.7203, 0.2287, 0.783], ["O", "1a", 0.7293, 0.233, 0.2077], ["O", "1a", 0.8082, 0.7614, 0.2133], ["O", "1a", 0.8315, 0.7498, 0.7835], ["O", "1a", 0.9188, 0.4708, 0.5097]]}}, "notes_on_the_results": {"notes": ["Through its 8 O, Ca1 shares faces with 1 Co and 1 Te, edges with 2 Ca, 2 Co and 2 Te, and corners with 4 Ca, 1 Co and 1 Te. Through its 8 O, Ca2 shares faces with 1 Co and 1 Te, edges with 4 Ca, 2 Co and 2 Te, and corners with 2 Ca, 1 Co and 1 Te. Through its 8 O, Ca3 shares faces with 1 Co and 1 Te, edges with 2 Ca, 2 Co and 2 Te, and corners with 6 Ca, 1 Co and 1 Te. Through its 6 O, Co1 shares a face with 1 Ca, edges with 4 Ca, and corners with 1 Ca and 6 Te. Through its 6 O, Co2 shares faces with 2 Ca, edges with 2 Ca, and corners with 2 Ca and 6 Te. Through its 6 O, Te1 shares faces with 2 Ca, edges with 2 Ca, and corners with 2 Ca and 6 Co. Through its 6 O, Te2 shares a face with 1 Ca, edges with 4 Ca, and corners with 1 Ca and 6 Co.", "Occupations of the d shells' natural orbitals, out of 1 for each spin, with U = 2.3 eV on Co: Co1, majority 1.00 × 3, 0.99, 0.98 and minority 1.00, 0.35, 0.20, 0.19, 0.16; Co2, majority 1.00 × 3, 0.99, 0.98 and minority 1.00, 0.34, 0.20, 0.19, 0.18.", "The electrons with a U may settle in several states, and this is the lowest that a search found in this cell."]}, "run_times": {"relaxation_and_ground_state": ["The learned potential PET-OMat, first guess at the structure, which DFT may not use (19 atoms): 17 s on 4 vCPUs (AMD EPYC).", "r²SCAN+U single point, 26 runs (spin-polarised): from 10 s (19 atoms, 36 k-points, light settings) to 72 s (38 atoms, 90 k-points) on 16 vCPUs (AMD EPYC), summing to 8.8 min.", "r²SCAN+U single point (19 atoms, 36 k-points, light settings): 16 s on 4 vCPUs (AMD EPYC).", "r²SCAN+U search for the lowest filling of the orbitals (19 atoms, 12 k-points, spin-polarised, light settings): 66 s on 4 vCPUs (AMD EPYC).", "r²SCAN+U search for the lowest filling of the orbitals (38 atoms, 8 k-points, spin-polarised, light settings): 17 s on 16 vCPUs (AMD EPYC).", "r²SCAN+U relaxation, 3 runs: from 14 s (19 atoms, 36 k-points, 6 steps) to 48 s (38 atoms, 3×3×3 k-mesh, spin-polarised, 5 steps) on 16 vCPUs (AMD EPYC), summing to 87 s.", "r²SCAN+U single point with band energies, 3 runs (38 atoms, spin-polarised): from 28 s (16 k-points, bands at 12 k-points) to 2.1 min (90 k-points, bands at 69 k-points) on 16 vCPUs (AMD EPYC), summing to 4.2 min.", "r²SCAN+U+SOC single point with band energies (38 atoms, 16 k-points, bands at 12 k-points): 80 s on 16 vCPUs (AMD EPYC).", "Together these used 4.4 vCPU-hours."]}}